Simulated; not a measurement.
{"material": "amorphous SiO₂/largely crystalline HfO₂ with an oxide layer of 75% Li and 25% Sc", "family": "dipole layers between amorphous silica and largely crystalline hafnia", "design": {"dopant": "Li", "codopant": "Sc", "share": 25}, "added_cations_1e14_per_cm2": {"Li": 5.44, "Sc": 1.81}, "method": "Learned potentials made this structure. NEP89 quenched the two films, and PET-MAD relaxed them, and then, with every mass set to 25 u, melted the middle of the stack at 5000 K, held it at 3200 K for 4.5 ps, cooled it to 1400 K in 9 ps and then to 100 K, and relaxed it. r²SCAN at 500 eV (PAW, Γ point, dipole correction) then relaxed it for up to 12 steps, towards 0.12 eV/Å. Atoms tagged 0 stayed where the potentials put them, and those tagged 2 moved as one body. The undoped stacks' and crystalline oxides' values were calculated beforehand in the DFT code, with the same PAW files. A threshold shift is the vacuum step of a blank, which is the same stack with a layer of HfO₂, less this stack's.", "check_against_measurements": "This method missed its check: for six elements, differences between mean shifts were 0.32 V off, where 0.25 was allowed and predicting no change gives 0.44. That supports a large change's direction, and not its size. The other quantities are unchecked. No measured shift was compared for Li. Measured with Sc alone, in other stacks: −0.05 V for a whole film of its oxide, with fixed charge taken out (Adachi et al., ECS Transactions 11(4), 157, 2007).", "limits": "There is no silicon channel, gate metal or fixed charge, and the layer was put at the interface by hand. The potentials have no explicit long-range electrostatics. PET-MAD's energies favour large dipoles more than r²SCAN's do, so it probably exaggerates differences between layers. The slab's free faces can set its gap. The melt's height is fixed by an assumed volume for each oxide, which the added thickness mostly repeats.", "note": "This is one small glass. Its step scatters from glass to glass by 0.6 to 1.2 V, depending on the layer, so only the mean of many is a prediction. A state's shares are as the DFT code divides it among the atoms, and another division would give other shares.", "zero_of_the_shifts": "The blank only adds HfO₂ to HfO₂, which should shift nothing, yet its vacuum step lies 0.26 ± 0.05 V from that of the stack with no layer, for an unknown cause. So the zero of these shifts is unsure by about that much, and those from the blank were mostly more negative than the measured ones.", "threshold_shift_of_all_cells_V": {"mean": -0.676, "standard_error": 0.066, "cells": 127, "mean_from_the_stack_with_no_layer": -0.414}, "r2SCAN": {"vacuum_step_hafnia_less_silica_eV": -0.412, "slab_gap_eV": 4.539, "highest_filled_state_shares": {"O": 0.93, "Si": 0.07, "Hf": 0.0, "Li": 0.0, "Sc": 0.0}, "lowest_empty_state_shares": {"O": 0.4, "Si": 0.0, "Hf": 0.6, "Li": 0.0, "Sc": 0.0}, "threshold_shift_V": -1.088, "largest_force_left_eV_per_angstrom": 0.103, "dopants": {"Li": {"effective_coordination_number": 3.23, "oxygen_bond_angstrom": 1.925, "share_of_its_oxygens_on_Si": 0.16, "share_of_its_oxygens_on_Hf": 0.89}, "Sc": {"effective_coordination_number": 4.69, "oxygen_bond_angstrom": 2.031, "share_of_its_oxygens_on_Si": 0.2, "share_of_its_oxygens_on_Hf": 0.8}}, "Si_O_Si_bridges": 44, "oxygens_on_one_Si": 7, "O_O_bonds": 0}, "structure_from_the_learned_potentials": {"cell_angstrom": [10.5, 10.5, 28.0], "elements": "O Si O O O O Si O O O Si O O O Si O O Si O Si O Si O O O Si O Si Si O Si Si O O O O Si O O O O O Si O O O O O Si Si Si Si O O O O O O O O Si O O Si Si Si O O Si O Si O O Hf O Hf Hf Hf Hf O Hf O Hf Hf O O Hf O Hf O Hf O Hf O O Hf O O O Hf O Hf O O O O O O O O O O Hf O O O O O O O O O O O Hf Hf Hf O Hf O O Hf O O O O Hf O Hf O Hf O O O Li O O Sc O Sc O Li Li Li Li O O Li", "tags": "01010000100110100100010101110100001000111101111011010101101111101001001111221122122112121211222211111221222112212122211112221221111212111222212111111111111111", "positions_angstrom": [[2.121, 7.28, 5.303], [5.964, 9.835, 9.37], [10.264, 1.556, 8.038], [5.543, 2.656, 12.892], [2.691, 8.242, 7.792], [8.355, 8.876, 6.857], [4.831, 10.38, 6.186], [0.05, 10.174, 6.077], [6.968, 0.588, 13.296], [6.27, 8.581, 8.425], [0.687, 0.964, 6.814], [2.467, 9.409, 11.644], [1.547, 2.519, 9.872], [10.127, 7.461, 5.674], [2.017, 8.501, 12.935], [0.096, 8.623, 8.09], [5.405, 4.219, 6.453], [5.262, 5.742, 10.268], [1.073, 3.748, 7.643], [0.381, 2.865, 8.797], [3.674, 9.359, 5.608], [9.33, 3.367, 11.22], [3.021, 3.514, 5.78], [8.82, 7.239, 12.161], [0.8, 4.905, 5.319], [4.416, 3.658, 12.392], [7.008, 5.696, 13.46], [5.456, 1.14, 13.479], [0.868, 6.426, 5.887], [4.942, 4.348, 11.038], [1.425, 3.586, 6.067], [3.498, 0.993, 8.409], [4.831, 1.484, 5.712], [4.603, 10.494, 7.779], [6.77, 0.603, 9.569], [6.742, 6.724, 6.696], [9.913, 8.779, 6.627], [4.023, 2.496, 8.011], [3.412, 0.734, 9.984], [1.982, 4.944, 10.773], [8.944, 9.892, 12.179], [8.568, 4.676, 11.694], [6.857, 8.356, 6.939], [3.973, 6.682, 10.558], [2.186, 6.935, 12.463], [9.699, 3.562, 9.65], [6.643, 6.333, 10.885], [1.055, 6.288, 7.505], [2.422, 6.483, 10.932], [7.741, 6.021, 12.063], [1.317, 7.613, 8.395], [9.318, 8.542, 13.008], [0.813, 2.128, 5.664], [0.438, 8.664, 13.28], [2.126, 0.716, 7.557], [4.43, 0.374, 12.488], [2.966, 2.927, 12.11], [6.137, 9.443, 5.943], [8.556, 1.994, 11.511], [1.45, 7.32, 9.956], [3.804, 10.198, 11.187], [0.321, 3.303, 12.018], [4.116, 4.671, 13.635], [5.452, 5.758, 7.066], [8.446, 0.855, 12.676], [3.242, 7.932, 6.275], [4.287, 6.706, 6.459], [4.912, 9.258, 10.46], [4.372, 2.923, 6.468], [5.309, 5.519, 8.673], [1.746, 3.419, 11.189], [8.689, 8.459, 14.484], [0.874, 2.477, 17.956], [5.57, 5.765, 14.848], [2.463, 3.485, 20.676], [4.214, 4.899, 21.162], [2.351, 4.793, 15.001], [9.565, 3.659, 18.215], [4.213, 10.147, 21.175], [5.968, 6.011, 20.882], [5.674, 8.614, 18.635], [9.462, 3.482, 20.68], [0.713, 4.897, 21.162], [2.314, 8.909, 18.507], [1.773, 2.797, 14.972], [2.463, 0.759, 20.879], [9.379, 10.299, 18.134], [4.212, 8.773, 22.647], [1.731, 1.444, 16.468], [7.709, 3.524, 22.635], [3.825, 8.332, 15.881], [6.979, 7.473, 17.707], [9.464, 2.231, 22.264], [2.463, 8.733, 20.692], [4.21, 3.527, 22.633], [0.714, 10.145, 21.175], [0.729, 5.778, 15.08], [2.289, 4.889, 16.994], [3.676, 6.346, 15.374], [0.866, 6.349, 17.29], [2.918, 10.274, 16.729], [7.715, 4.897, 21.165], [0.713, 6.331, 22.693], [7.559, 9.955, 19.084], [4.214, 1.088, 22.692], [5.96, 3.487, 20.678], [5.961, 8.735, 20.692], [0.721, 4.752, 19.035], [7.824, 0.055, 16.441], [0.714, 1.087, 22.694], [0.716, 3.526, 22.633], [9.253, 3.438, 16.225], [2.464, 7.478, 22.271], [4.202, 4.647, 19.043], [7.719, 6.331, 22.696], [9.463, 0.754, 20.884], [5.966, 0.76, 20.882], [1.013, 7.421, 18.926], [1.782, 8.054, 16.583], [9.527, 5.685, 17.326], [0.742, 10.166, 18.996], [9.465, 6.009, 20.878], [9.462, 8.731, 20.69], [4.213, 6.332, 22.691], [5.925, 3.979, 18.302], [7.712, 10.145, 21.177], [5.964, 2.235, 22.263], [6.01, 2.138, 17.852], [2.442, 3.651, 18.589], [3.375, 2.328, 17.406], [8.816, 1.772, 18.196], [2.464, 2.236, 22.261], [4.19, 10.055, 19.091], [2.462, 6.012, 20.877], [4.972, 1.134, 14.992], [5.518, 9.47, 16.772], [7.501, 8.658, 16.105], [7.714, 1.086, 22.697], [9.465, 7.478, 22.271], [0.714, 8.773, 22.647], [5.965, 7.48, 22.273], [3.985, 7.712, 17.969], [7.709, 8.771, 22.649], [9.366, 1.44, 13.871], [7.75, 5.883, 17.518], [6.166, 4.88, 16.512], [2.959, 8.864, 14.162], [4.781, 0.867, 16.942], [10.489, 0.444, 16.325], [8.848, 1.591, 15.805], [9.347, 8.534, 17.18], [9.624, 7.443, 19.227], [7.134, 1.284, 18.92], [0.433, 2.398, 13.693], [9.527, 5.076, 15.45], [7.728, 4.559, 18.959], [5.828, 7.692, 15.1], [0.13, 8.951, 15.684]]}, "structure_after_r2SCAN": {"cell_angstrom": [10.5, 10.5, 28.0], "elements": "O Si O O O O Si O O O Si O O O Si O O Si O Si O Si O O O Si O Si Si O Si Si O O O O Si O O O O O Si O O O O O Si Si Si Si O O O O O O O O Si O O Si Si Si O O Si O Si O O Hf O Hf Hf Hf Hf O Hf O Hf Hf O O Hf O Hf O Hf O Hf O O Hf O O O Hf O Hf O O O O O O O O O O Hf O O O O O O O O O O O Hf Hf Hf O Hf O O Hf O O O O Hf O Hf O Hf O O O Li O O Sc O Sc O Li Li Li Li O O Li", "tags": "01010000100110100100010101110100001000111101111011010101101111101001001111221122122112121211222211111221222112212122211112221221111212111222212111111111111111", "positions_angstrom": [[2.121, 7.28, 5.303], [5.977, 9.847, 9.365], [10.264, 1.556, 8.038], [5.501, 2.75, 12.905], [2.691, 8.242, 7.792], [8.355, 8.876, 6.857], [4.831, 10.38, 6.186], [0.05, 10.174, 6.077], [6.933, 0.707, 13.347], [6.27, 8.581, 8.425], [0.687, 0.964, 6.814], [2.476, 9.449, 11.61], [1.538, 2.551, 9.886], [10.127, 7.461, 5.674], [1.976, 8.577, 12.91], [0.096, 8.623, 8.09], [5.405, 4.219, 6.453], [5.234, 5.794, 10.261], [1.073, 3.748, 7.643], [0.381, 2.865, 8.797], [3.674, 9.359, 5.608], [9.297, 3.462, 11.204], [3.021, 3.514, 5.78], [8.731, 7.378, 12.156], [0.8, 4.905, 5.319], [4.368, 3.752, 12.421], [6.94, 5.8, 13.43], [5.41, 1.242, 13.5], [0.868, 6.426, 5.887], [4.897, 4.423, 11.056], [1.425, 3.586, 6.067], [3.498, 0.993, 8.409], [4.831, 1.484, 5.712], [4.603, 10.494, 7.779], [6.798, 0.612, 9.52], [6.742, 6.724, 6.696], [9.913, 8.779, 6.627], [4.023, 2.496, 8.011], [3.419, 0.762, 9.98], [1.975, 4.996, 10.781], [8.89, 10.029, 12.168], [8.576, 4.811, 11.651], [6.857, 8.356, 6.939], [3.948, 6.745, 10.521], [2.177, 7.002, 12.467], [9.69, 3.584, 9.627], [6.613, 6.405, 10.85], [1.055, 6.288, 7.505], [2.411, 6.535, 10.94], [7.699, 6.123, 12.048], [1.317, 7.613, 8.395], [9.261, 8.674, 12.995], [0.813, 2.128, 5.664], [0.389, 8.752, 13.184], [2.126, 0.716, 7.557], [4.432, 0.436, 12.486], [2.933, 2.992, 12.129], [6.137, 9.443, 5.943], [8.467, 2.125, 11.526], [1.425, 7.35, 9.958], [3.819, 10.243, 11.193], [0.285, 3.377, 11.999], [4.063, 4.789, 13.639], [5.452, 5.758, 7.066], [8.398, 0.984, 12.698], [3.242, 7.932, 6.275], [4.287, 6.706, 6.459], [4.94, 9.304, 10.478], [4.372, 2.923, 6.468], [5.309, 5.519, 8.673], [1.72, 3.474, 11.195], [8.666, 8.62, 14.488], [0.776, 2.729, 17.925], [5.507, 5.946, 14.835], [2.372, 3.734, 20.668], [4.123, 5.148, 21.154], [2.274, 4.984, 15.005], [9.474, 3.888, 18.189], [4.122, 10.395, 21.167], [5.877, 6.26, 20.873], [5.605, 8.841, 18.63], [9.371, 3.73, 20.672], [0.622, 5.145, 21.154], [2.229, 9.131, 18.498], [1.7, 2.981, 14.979], [2.372, 1.008, 20.871], [9.304, 10.526, 18.137], [4.121, 9.021, 22.639], [1.65, 1.651, 16.482], [7.618, 3.773, 22.626], [3.761, 8.512, 15.882], [6.914, 7.7, 17.715], [9.373, 2.479, 22.255], [2.372, 8.982, 20.684], [4.119, 3.776, 22.624], [0.624, 10.394, 21.167], [0.67, 5.964, 15.066], [2.232, 5.112, 16.985], [3.62, 6.534, 15.334], [0.784, 6.561, 17.306], [2.833, 10.466, 16.72], [7.624, 5.146, 21.157], [0.622, 6.58, 22.684], [7.465, 10.2, 19.068], [4.123, 1.337, 22.684], [5.87, 3.736, 20.67], [5.87, 8.983, 20.684], [0.64, 4.991, 19.016], [7.747, 0.265, 16.42], [0.623, 1.336, 22.685], [0.625, 3.774, 22.624], [9.14, 3.664, 16.205], [2.373, 7.727, 22.263], [4.11, 4.87, 19.038], [7.628, 6.58, 22.687], [9.372, 1.003, 20.876], [5.875, 1.008, 20.873], [0.906, 7.662, 18.924], [1.715, 8.245, 16.58], [9.439, 5.916, 17.298], [0.676, 10.418, 18.981], [9.374, 6.258, 20.869], [9.371, 8.979, 20.682], [4.122, 6.581, 22.683], [5.834, 4.196, 18.314], [7.621, 10.393, 21.169], [5.873, 2.484, 22.254], [5.913, 2.362, 17.854], [2.354, 3.872, 18.584], [3.278, 2.519, 17.429], [8.736, 2.0, 18.156], [2.373, 2.484, 22.253], [4.115, 10.297, 19.068], [2.371, 6.26, 20.868], [4.88, 1.253, 14.995], [5.455, 9.664, 16.759], [7.437, 8.869, 16.094], [7.623, 1.334, 22.689], [9.374, 7.726, 22.263], [0.623, 9.021, 22.639], [5.874, 7.729, 22.264], [3.907, 7.939, 17.968], [7.618, 9.02, 22.64], [9.34, 1.576, 13.868], [7.656, 6.096, 17.511], [6.071, 5.093, 16.514], [2.878, 8.992, 14.145], [4.688, 1.053, 16.98], [10.41, 0.656, 16.328], [8.771, 1.805, 15.799], [9.27, 8.762, 17.193], [9.51, 7.674, 19.218], [7.07, 1.522, 18.889], [0.416, 2.506, 13.693], [9.454, 5.296, 15.447], [7.639, 4.786, 18.944], [5.783, 7.866, 15.087], [0.058, 9.174, 15.714]]}, "run_times": ["melt and quench of 2 cells with the learned potential PET-MAD, 64 runs (158 atoms): 2,094 to 6,253 s each on 4 vCPUs (AMD EPYC, Intel Xeon).", "r²SCAN relaxation, 127 runs (158 atoms): 86 to 1,004 s each on 16 vCPUs (AMD EPYC, Intel Xeon).", "HSE06 single point, 4 runs (158 atoms): 359 to 595 s each on 16 vCPUs (AMD EPYC, Intel Xeon)."]}